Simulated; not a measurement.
{"formula": "La5Si3", "space_group": "I4/mcm", "property": "relaxed structure and ground state", "method": {"name": "LDA", "program": "dft", "in_general": "The crystal is relaxed with density functional theory in a plane-wave PAW code, using LDA, the local density approximation, with spin. DFT starts from a learned potential's guess (PET-MAD or PET-OMat) where that lies near the starting structure, and from the starting structure too where the guess goes far. A few collinear magnetic orders are tried wherever a moment survives, and the relaxation keeps the starting symmetry unless such an order lowers it. All this is at 0 K, for perfectly ordered crystals, without zero-point energy, spin–orbit coupling, a Hubbard U or long-range dispersion forces.", "caveats": ["Its PAW files were made for PBE, and in tests two programs' LDA formation energies typically differed by 0.01 eV per atom, and by 0.02 in oxides."]}, "values": {"volume_Å3_per_atom": 25.89, "density_g_per_cm3": 6.24, "formation_energy_eV_per_atom": -0.623, "band_gap_eV": 0.0, "magnetic_order": "none"}, "structure": {"cell": {"a": 7.869, "c": 13.379}, "sites": [["La", "4c", 0, 0, 0], ["La", "16l", 0.1802, 0.6802, 0.1495], ["Si", "4a", 0, 0, 0.25], ["Si", "8h", 0.3879, 0.8879, 0]], "relaxed_in": "LDA", "starting_structure": "a measured one from the Crystallography Open Database", "before_relaxation": {"space_group": "I4/mcm", "cell": {"a": 7.976, "c": 14.107}, "sites": [["La", "4c", 0, 0, 0], ["La", "16l", 0.1769, 0.6769, 0.1466], ["Si", "4a", 0, 0, 0.25], ["Si", "8h", 0.3865, 0.8865, 0]]}}, "measured": ["Measured at an unlisted temperature: a = 7.976 Å and c = 14.107 Å (Gout et al., Journal of Alloys and Compounds 338, 153, 2002; COD 1531377). The relaxed volume is 7.7% smaller. In the measured cell, the relaxed fractional coordinates put every atom within 0.06 Å of its measured place."], "notes_on_the_results": {"notes": ["Relaxed La₅Si₃: space group I4/mcm, 16 atoms in the primitive cell, 25.89 Å³ per atom, 6.24 g/cm³", "Neighbours: La1 has 6 Si (4 at 3.18 and 2 at 3.34 Å) and 8 La at 3.51 Å. La2 has 5 Si (1 at 3.06, 2 at 3.09 and 2 at 3.19 Å) and 11 La (1 at 3.11 and 10 at 3.51 to 4.09 Å). Si1 has 10 La (8 at 3.19 and 2 at 3.34 Å). Si2 has 1 Si at 2.49 Å and 8 La (2 at 3.06, 4 at 3.09 and 2 at 3.18 Å).", "Formation energy: −0.623 eV per atom, from double hcp La (space group P6_3/mmc) and Si (space group Fd-3m).", "Magnetism: no moments. No lower state came from starting with parallel or opposed spins.", "Band gap (LDA): none, so it is a metal. The density of states at the Fermi level, averaged over about 0.1 eV, is 0.94 per eV per atom."]}, "run_times": {"this_calculation": ["LDA single point, 9 runs (16 atoms): from 10 s (3×3×3 k-mesh, spin-polarised) to 24 s (245 k-points) on 4 vCPUs, summing to 2.3 min.", "LDA single point, 2 runs (spin-polarised, light settings): 11 s (16 atoms, 75 k-points) and 16 s (32 atoms, 64 k-points) on 16 vCPUs (AMD EPYC).", "LDA relaxation (16 atoms, 5×5×5 k-mesh, 7 steps): 14 s on 16 vCPUs (AMD EPYC).", "LDA single point with band energies (16 atoms, 5×5×5 k-mesh, bands at 70 k-points): 14 s on 16 vCPUs (AMD EPYC).", "Together these used 24 vCPU-minutes."]}}